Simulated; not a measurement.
{"formula": "Sc3SiTe2", "space_group": "C2/m", "property": "plasma frequency and Fermi velocity", "method": {"name": "r²SCAN", "program": "The DFT code and BoltzTraP2 26.3.1", "known_error": "In our tests on 28 metals, its plasma frequencies missed the measured ones by 13% in the median and were mostly too high, most of all in the magnets Fe and FeSn, at 1.7 and 2.6 times the measured."}, "notes": ["BoltzTraP2 interpolated the bands from 595 irreducible k-points. The sums over the Fermi surface are at 300 K, without spin–orbit coupling. The plasma frequency is Drude's, unscreened. All electrons are taken to have one mean free path λ, which isn't calculated. Correlations that make electrons heavier are left out."], "values": {"plasma_frequency_eV": 3.19, "rms_fermi_velocity_1e5_m_per_s": 4.62, "resistivity_times_mean_free_path_1e-16_ohm_m2": 23.3, "lowest_plasma_frequency_eV": 2.66, "highest_plasma_frequency_eV": 3.46, "resistivity_times_mean_free_path_along_best_axis_1e-16_ohm_m2": 20.1, "resistivity_times_mean_free_path_along_worst_axis_1e-16_ohm_m2": 32.1}, "structure": {"cell": {"a": 7.023, "b": 12.166, "c": 7.117, "beta": 109.2}, "sites": [["Sc", "4i", 0.285, 0, 0.782], ["Sc", "8j", 0.2465, 0.3214, 0.7772], ["Si", "4g", 0, 0.3322, 0], ["Te", "2a", 0, 0, 0], ["Te", "2d", 0, 0.5, 0.5], ["Te", "4h", 0, 0.1602, 0.5]], "relaxed_in": "r²SCAN", "starting_structure": "a calculated one from the Alexandria database"}, "ground_state": {"method": "r²SCAN", "program": "dft", "energy_above_hull_meV_per_atom": 3, "magnetic_order": "none"}, "notes_on_the_results": {"notes": ["The plasma frequency is 3.46 eV along b, 3.39 at 3° from a and 2.66 at 3° from the normal to the ab plane, with a root mean square of 3.19.", "The resistivity times λ is 20.1 × 10⁻¹⁶ Ω m² along b, 20.8 at 3° from a and 32.1 at 3° from the normal to the ab plane, with a harmonic mean of 23.3."]}, "run_times": {"this_property": ["r²SCAN single point with band energies, 5 runs (12 atoms, 180 k-points): from 12 s (bands at 88 k-points) to 24 s (bands at 595 k-points) on 16 vCPUs (AMD EPYC), summing to 91 s.", "BoltzTraP2, band interpolation and Boltzmann transport, 3 runs (12 atoms, 4 bands): from 3 s (88 irreducible k-points) to 4 s (595 irreducible k-points) on 4 vCPUs (AMD EPYC), summing to 10 s.", "Together these used 25 vCPU-minutes."]}}